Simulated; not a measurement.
{"material": "amorphous SiO₂/largely crystalline HfO₂ with an oxide layer of 75% Nb and 25% Ac", "family": "dipole layers between amorphous silica and largely crystalline hafnia", "design": {"dopant": "Ac", "codopant": "Nb", "share": 75}, "added_cations_1e14_per_cm2": {"Ac": 1.81, "Nb": 5.44}, "method": "Learned potentials made this structure. NEP89 quenched the two films, and PET-MAD relaxed them, and then, with every mass set to 25 u, melted the middle of the stack at 5000 K, held it at 3200 K for 4.5 ps, cooled it to 1400 K in 9 ps and then to 100 K, and relaxed it. r²SCAN at 500 eV (PAW, Γ point, dipole correction) then relaxed it for up to 12 steps, towards 0.12 eV/Å. Atoms tagged 0 stayed where the potentials put them, and those tagged 2 moved as one body. The undoped stacks' and crystalline oxides' values were calculated beforehand in the DFT code, with the same PAW files. A threshold shift is the vacuum step of a blank, which is the same stack with a layer of HfO₂, less this stack's.", "check_against_measurements": "This method missed its check: for six elements, differences between mean shifts were 0.32 V off, where 0.25 was allowed and predicting no change gives 0.44. That supports a large change's direction, and not its size. The other quantities are unchecked. No measured shift was compared for Ac. No measured shift was compared for Nb.", "limits": "There is no silicon channel, gate metal or fixed charge, and the layer was put at the interface by hand. The potentials have no explicit long-range electrostatics. PET-MAD's energies favour large dipoles more than r²SCAN's do, so it probably exaggerates differences between layers. The slab's free faces can set its gap. The melt's height is fixed by an assumed volume for each oxide, which the added thickness mostly repeats.", "note": "This is one small glass. Its step scatters from glass to glass by 0.6 to 1.2 V, depending on the layer, so only the mean of many is a prediction. A state's shares are as the DFT code divides it among the atoms, and another division would give other shares.", "zero_of_the_shifts": "The blank only adds HfO₂ to HfO₂, which should shift nothing, yet its vacuum step lies 0.26 ± 0.05 V from that of the stack with no layer, for an unknown cause. So the zero of these shifts is unsure by about that much, and those from the blank were mostly more negative than the measured ones. This layer's mean shift is negative from the blank and positive from the stack with no layer, so the calculation doesn't show which way it moves a threshold.", "threshold_shift_of_all_cells_V": {"mean": -0.181, "standard_error": 0.074, "cells": 128, "mean_from_the_stack_with_no_layer": 0.084}, "r2SCAN": {"vacuum_step_hafnia_less_silica_eV": -2.941, "slab_gap_eV": 1.613, "highest_filled_state_shares": {"Si": 0.04, "O": 0.93, "Hf": 0.0, "Nb": 0.0, "Ac": 0.02}, "lowest_empty_state_shares": {"Si": 0.0, "O": 0.35, "Hf": 0.06, "Nb": 0.59, "Ac": 0.0}, "threshold_shift_V": 1.34, "largest_force_left_eV_per_angstrom": 0.09, "dopants": {"Ac": {"effective_coordination_number": 5.01, "oxygen_bond_angstrom": 2.425, "share_of_its_oxygens_on_Si": 0.36, "share_of_its_oxygens_on_Hf": 0.36}, "Nb": {"effective_coordination_number": 4.2, "oxygen_bond_angstrom": 1.89, "share_of_its_oxygens_on_Si": 0.26, "share_of_its_oxygens_on_Hf": 0.52}}, "Si_O_Si_bridges": 43, "oxygens_on_one_Si": 10, "O_O_bonds": 0}, "structure_from_the_learned_potentials": {"cell_angstrom": [10.5, 10.5, 30.0], "elements": "Si Si Si Si O Si O O O O O O O O Si O Si O O O O Si Si O Si O Si Si O Si O Si O O Si O O Si Si O Si O O O Si O Si O O O O O O O O Si O O O Si O O O O O O Si O O O Si O O O O Hf Hf Hf O O Hf O Hf O Hf O O Hf O O Hf Hf O O Hf Hf O O Hf Hf O O O O Hf O O Hf O Hf O O Hf O O O O O O O Hf O O O O Hf Hf O O O O O Hf Hf O O O O O O O O Hf Hf O Nb O O O O Ac O O Nb O O O Nb Nb O O Nb Ac O O O O O O Nb", "tags": "10110101010010101001100110010000001010010001110011011111001011010101111012222222211112211112212111111122111221212121221211121121221112221212222211111111111111111111111111", "positions_angstrom": [[5.94, 0.182, 13.481], [0.029, 0.477, 6.32], [4.468, 1.229, 11.071], [1.519, 1.104, 10.026], [0.359, 4.674, 5.68], [9.561, 2.659, 11.079], [9.82, 3.483, 7.703], [9.079, 1.289, 11.776], [0.684, 6.24, 7.89], [7.074, 10.422, 12.351], [0.181, 1.954, 5.668], [3.672, 9.9, 7.972], [10.162, 7.529, 10.071], [10.15, 7.222, 5.692], [4.557, 3.828, 9.611], [7.643, 7.976, 5.769], [10.333, 6.077, 9.272], [6.54, 6.491, 7.568], [8.519, 3.264, 5.4], [5.075, 0.049, 10.114], [1.158, 8.252, 12.109], [5.299, 6.483, 8.579], [2.772, 0.63, 7.37], [4.814, 1.043, 12.661], [8.432, 10.332, 11.501], [7.267, 3.893, 7.622], [9.726, 9.904, 8.841], [0.485, 4.591, 15.786], [4.418, 3.445, 8.071], [9.18, 8.419, 6.196], [9.658, 9.838, 5.52], [4.358, 3.107, 6.501], [4.987, 6.878, 5.489], [2.139, 1.494, 8.598], [9.569, 5.092, 13.178], [1.559, 10.446, 6.528], [6.268, 0.777, 14.945], [0.732, 6.16, 6.26], [6.57, 6.749, 5.979], [5.202, 7.998, 9.209], [3.713, 6.039, 6.152], [9.44, 8.628, 7.815], [3.912, 6.239, 7.756], [2.814, 1.132, 11.035], [4.29, 9.324, 9.381], [1.86, 3.768, 15.99], [8.556, 4.02, 8.577], [9.779, 0.637, 7.764], [10.351, 0.929, 15.821], [9.678, 6.49, 12.434], [2.232, 6.563, 5.759], [0.585, 2.303, 10.62], [5.4, 5.257, 9.672], [9.215, 9.053, 12.118], [8.516, 3.122, 9.939], [10.165, 7.844, 11.661], [7.074, 5.351, 5.329], [8.817, 5.601, 8.9], [9.692, 3.743, 12.308], [9.993, 3.36, 6.091], [0.32, 4.948, 10.256], [3.484, 7.548, 12.732], [3.708, 4.437, 5.804], [0.581, 10.248, 9.781], [3.584, 1.677, 6.412], [0.346, 5.036, 14.22], [7.146, 3.866, 5.997], [3.07, 3.872, 10.091], [3.099, 9.002, 10.434], [8.465, 10.065, 9.88], [2.557, 7.828, 11.383], [5.812, 2.971, 5.767], [0.816, 0.087, 20.993], [0.747, 6.618, 24.618], [7.75, 6.617, 24.611], [4.25, 10.498, 23.141], [5.999, 2.663, 24.241], [7.75, 0.0, 23.142], [6.0, 4.134, 22.848], [9.502, 6.662, 22.656], [9.499, 2.662, 24.248], [9.524, 9.771, 19.261], [4.233, 9.627, 19.162], [8.069, 2.591, 20.461], [0.981, 9.29, 19.361], [6.001, 6.661, 22.655], [9.5, 4.134, 22.857], [4.227, 4.181, 19.05], [2.369, 0.288, 18.965], [4.21, 5.646, 20.851], [7.511, 9.399, 19.104], [7.75, 5.248, 23.138], [7.746, 3.81, 24.668], [6.678, 8.434, 17.45], [0.75, 5.25, 23.144], [5.889, 1.225, 16.927], [5.832, 5.736, 18.809], [7.694, 0.087, 20.927], [9.339, 6.449, 18.207], [2.468, 1.799, 20.468], [2.513, 6.461, 10.642], [4.227, 2.269, 15.963], [2.496, 1.414, 22.658], [2.498, 9.386, 22.857], [9.517, 1.069, 20.478], [0.51, 7.272, 19.1], [4.361, 10.432, 17.256], [0.748, 0.0, 23.144], [6.001, 1.411, 22.658], [6.32, 6.584, 20.529], [2.496, 6.665, 22.66], [10.034, 1.73, 18.52], [4.25, 5.249, 23.14], [2.663, 6.87, 15.574], [4.251, 6.615, 24.614], [0.437, 2.63, 20.747], [9.499, 9.385, 22.852], [4.25, 3.808, 24.666], [5.61, 2.731, 18.54], [6.0, 9.383, 22.851], [6.011, 1.774, 20.464], [5.988, 0.318, 19.013], [7.774, 5.259, 21.065], [0.749, 1.368, 24.619], [2.6, 5.726, 18.706], [9.514, 4.11, 20.638], [2.499, 2.662, 24.244], [9.413, 4.686, 18.784], [7.748, 9.059, 24.669], [0.746, 9.06, 24.669], [4.34, 2.914, 20.775], [2.665, 2.965, 18.866], [2.283, 6.456, 20.54], [2.498, 7.913, 24.245], [4.25, 9.057, 24.668], [0.75, 3.811, 24.671], [5.376, 9.181, 13.784], [7.75, 1.368, 24.618], [5.76, 8.457, 20.018], [4.249, 1.366, 24.613], [2.5, 4.135, 22.855], [9.499, 1.414, 22.662], [6.0, 7.911, 24.241], [9.498, 7.912, 24.242], [0.4, 5.972, 16.724], [5.641, 6.945, 17.189], [9.654, 3.704, 16.127], [7.445, 2.706, 16.473], [5.263, 7.062, 15.401], [1.534, 8.85, 17.365], [2.278, 0.805, 16.415], [4.021, 7.805, 17.813], [4.205, 0.357, 20.864], [7.563, 4.447, 15.682], [7.716, 5.971, 16.817], [3.544, 4.441, 13.797], [8.206, 5.01, 14.015], [2.159, 7.058, 17.293], [3.828, 4.044, 15.505], [8.067, 7.398, 19.458], [5.178, 2.606, 10.537], [9.178, 1.715, 16.917], [1.982, 4.558, 11.803], [2.678, 8.385, 20.11], [5.871, 4.329, 15.164], [7.862, 0.391, 17.417], [4.294, 5.096, 17.015], [2.872, 9.576, 14.856], [0.71, 5.314, 21.051], [3.927, 8.196, 14.393]]}, "structure_after_r2SCAN": {"cell_angstrom": [10.5, 10.5, 30.0], "elements": "Si Si Si Si O Si O O O O O O O O Si O Si O O O O Si Si O Si O Si Si O Si O Si O O Si O O Si Si O Si O O O Si O Si O O O O O O O O Si O O O Si O O O O O O Si O O O Si O O O O Hf Hf Hf O O Hf O Hf O Hf O O Hf O O Hf Hf O O Hf Hf O O Hf Hf O O O O Hf O O Hf O Hf O O Hf O O O O O O O Hf O O O O Hf Hf O O O O O Hf Hf O O O O O O O O Hf Hf O Nb O O O O Ac O O Nb O O O Nb Nb O O Nb Ac O O O O O O Nb", "tags": "10110101010010101001100110010000001010010001110011011111001011010101111012222222211112211112212111111122111221212121221211121121221112221212222211111111111111111111111111", "positions_angstrom": [[5.947, 0.201, 13.479], [0.029, 0.477, 6.32], [4.477, 1.225, 11.045], [1.522, 1.1, 10.024], [0.359, 4.674, 5.68], [9.546, 2.656, 11.068], [9.82, 3.483, 7.703], [9.055, 1.295, 11.786], [0.684, 6.24, 7.89], [7.1, 10.367, 12.398], [0.181, 1.954, 5.668], [3.672, 9.9, 7.972], [10.164, 7.518, 10.076], [10.15, 7.222, 5.692], [4.586, 3.815, 9.609], [7.643, 7.976, 5.769], [10.334, 6.068, 9.264], [6.54, 6.491, 7.568], [8.519, 3.264, 5.4], [5.059, -0.01, 10.154], [1.164, 8.144, 12.135], [5.299, 6.483, 8.579], [2.772, 0.63, 7.37], [4.846, 1.064, 12.64], [8.446, 10.322, 11.509], [7.267, 3.893, 7.622], [9.726, 9.904, 8.841], [0.382, 4.531, 15.777], [4.418, 3.445, 8.071], [9.18, 8.419, 6.196], [9.658, 9.838, 5.52], [4.358, 3.107, 6.501], [4.987, 6.878, 5.489], [2.139, 1.494, 8.598], [9.489, 5.079, 13.168], [1.559, 10.446, 6.528], [6.281, 0.83, 14.938], [0.732, 6.16, 6.26], [6.57, 6.749, 5.979], [5.191, 7.987, 9.226], [3.713, 6.039, 6.152], [9.44, 8.628, 7.815], [3.912, 6.239, 7.756], [2.816, 1.119, 11.046], [4.263, 9.302, 9.376], [1.756, 3.7, 15.958], [8.556, 4.02, 8.577], [9.779, 0.637, 7.764], [10.166, 0.871, 15.774], [9.591, 6.487, 12.444], [2.232, 6.563, 5.759], [0.576, 2.287, 10.633], [5.421, 5.248, 9.662], [9.268, 9.069, 12.125], [8.502, 3.113, 9.935], [10.159, 7.815, 11.661], [7.074, 5.351, 5.329], [8.817, 5.601, 8.9], [9.66, 3.727, 12.315], [9.993, 3.36, 6.091], [0.289, 4.936, 10.26], [3.548, 7.601, 12.667], [3.708, 4.437, 5.804], [0.575, 10.25, 9.789], [3.584, 1.677, 6.412], [0.25, 5.027, 14.234], [7.146, 3.866, 5.997], [3.124, 3.805, 10.162], [3.027, 8.978, 10.381], [8.467, 10.062, 9.891], [2.551, 7.784, 11.339], [5.812, 2.971, 5.767], [0.655, 0.009, 20.989], [0.573, 6.552, 24.61], [7.576, 6.551, 24.603], [4.076, 10.432, 23.133], [5.825, 2.597, 24.233], [7.575, -0.066, 23.134], [5.825, 4.068, 22.84], [9.327, 6.596, 22.648], [9.324, 2.597, 24.24], [9.364, 9.673, 19.277], [4.087, 9.556, 19.13], [7.92, 2.509, 20.434], [0.83, 9.213, 19.349], [5.826, 6.595, 22.647], [9.326, 4.068, 22.849], [4.045, 4.121, 19.078], [2.226, 0.2, 18.95], [4.035, 5.57, 20.856], [7.355, 9.332, 19.094], [7.576, 5.182, 23.13], [7.571, 3.745, 24.66], [6.502, 8.39, 17.441], [0.576, 5.184, 23.136], [5.756, 1.175, 16.901], [5.678, 5.646, 18.812], [7.53, 0.015, 20.928], [9.221, 6.402, 18.196], [2.302, 1.712, 20.449], [2.536, 6.408, 10.626], [4.129, 2.204, 15.963], [2.322, 1.348, 22.65], [2.324, 9.32, 22.849], [9.36, 0.991, 20.451], [0.36, 7.204, 19.169], [4.239, 10.364, 17.235], [0.573, -0.065, 23.136], [5.827, 1.345, 22.65], [6.165, 6.517, 20.503], [2.321, 6.599, 22.652], [9.954, 1.592, 18.491], [4.075, 5.183, 23.132], [2.549, 6.859, 15.546], [4.077, 6.549, 24.606], [0.263, 2.549, 20.737], [9.324, 9.319, 22.844], [4.076, 3.742, 24.658], [5.442, 2.673, 18.582], [5.826, 9.317, 22.843], [5.836, 1.705, 20.446], [5.829, 0.251, 19.018], [7.61, 5.189, 21.067], [0.575, 1.302, 24.611], [2.445, 5.648, 18.721], [9.346, 4.043, 20.631], [2.325, 2.596, 24.236], [9.259, 4.652, 18.79], [7.574, 8.993, 24.661], [0.572, 8.994, 24.661], [4.155, 2.85, 20.795], [2.501, 2.879, 18.862], [2.098, 6.404, 20.519], [2.324, 7.847, 24.237], [4.076, 8.992, 24.66], [0.575, 3.745, 24.663], [5.346, 9.23, 13.875], [7.575, 1.302, 24.61], [5.602, 8.389, 20.025], [4.074, 1.3, 24.605], [2.325, 4.069, 22.847], [9.324, 1.348, 22.654], [5.826, 7.845, 24.233], [9.324, 7.846, 24.234], [0.31, 5.886, 16.756], [5.537, 6.857, 17.164], [9.551, 3.639, 16.118], [7.332, 2.696, 16.6], [5.137, 7.007, 15.395], [1.366, 8.757, 17.361], [2.106, 0.762, 16.409], [3.9, 7.736, 17.816], [4.044, 0.287, 20.86], [7.497, 4.394, 15.696], [7.597, 5.936, 16.822], [3.518, 4.459, 13.833], [8.13, 4.963, 14.025], [2.074, 7.003, 17.257], [3.744, 3.997, 15.51], [7.906, 7.32, 19.44], [5.236, 2.56, 10.486], [9.036, 1.638, 16.914], [1.931, 4.498, 11.816], [2.526, 8.323, 20.12], [5.79, 4.283, 15.244], [7.721, 0.315, 17.435], [4.117, 5.076, 17.026], [2.751, 9.534, 14.82], [0.535, 5.241, 21.055], [3.876, 8.217, 14.353]]}, "run_times": ["melt and quench of 2 cells with the learned potential PET-MAD, 64 runs (170 atoms): 3,037 to 6,193 s each on 4 vCPUs (AMD EPYC, Intel Xeon).", "r²SCAN relaxation, 128 runs (170 atoms): 350 to 2,711 s each on 16 vCPUs (AMD EPYC, Intel Xeon).", "HSE06 single point, 4 runs (170 atoms): 1,071 to 3,193 s each on 16 vCPUs (AMD EPYC, Intel Xeon)."]}